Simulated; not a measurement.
{"formula": "GdRhO3", "space_group": "Pnma", "property": "magnetic ground state among collinear orders", "method": {"name": "r²SCAN", "program": "dft", "known_error": "On compounds whose moments are Gd's in our tests, it told rightly whether a magnet has a net moment or is an antiferromagnet in 74 of 88, and gave a net moment to 14 of the 68 antiferromagnets. Its competing phases and elements may have used any of our builds. Put on one zero, their energies agreed within 0.13 meV per atom in nine of ten, but about one magnetic run in fifty ended in another state."}, "notes": ["The moments are spins alone, and a site's is that within a sphere whose radius is about 0.4 of its atom's shortest bond."], "caution": "Some of these results are doubtful; see the notes after them.", "structure": {"cell": {"a": 5.788, "b": 7.657, "c": 5.274}, "sites": [["Gd", "4c", 0.0814, 0.25, 0.4719], ["Rh", "4a", 0, 0, 0], ["O", "4c", 0.4556, 0.25, 0.624], ["O", "8d", 0.1925, 0.5581, 0.6797]], "relaxed_in": "r²SCAN", "starting_structure": "a calculated one from the Open Quantum Materials Database"}, "values": {"magnetic_order": "antiferromagnetic", "kind_of_order_is_decided_in_this_method": false, "net_moment_μB_per_formula_unit": 0.0, "site_moments_μB": {"Gd": [6.84, -6.84]}, "list_of_orders": [{"order": "the ground state's order (spins opposed in all of the Gd–Gd pairs at 3.72 Å, all at 3.95 Å, all at 4.12 Å and none at 5.04 Å)", "energy_meV_per_magnetic_atom": -0.9}, {"order": "spins opposed in all of the Gd–Gd pairs at 3.72 Å, half at 3.95 Å, all at 4.12 Å and half at 5.04 Å", "energy_meV_per_magnetic_atom": -0.8}, {"order": "spins opposed in all of the Gd–Gd pairs at 3.72 Å, half at 3.95 Å, none at 4.12 Å and half at 5.04 Å", "energy_meV_per_magnetic_atom": -0.7}, {"order": "spins opposed in all of the Gd–Gd pairs at 3.72 Å, none at 3.95 Å, all at 4.12 Å and all at 5.04 Å", "energy_meV_per_magnetic_atom": -0.7}, {"order": "parallel spins", "energy_meV_per_magnetic_atom": 0}]}, "ground_state": {"method": "r²SCAN", "program": "dft", "energy_above_hull_meV_per_atom": 0}, "notes_on_the_results": {"notes": ["By their coarse meshes of k-points, the list's energies can be several meV off.", "The lowest orders that were compared lie within 1 meV per magnetic atom of each other, so in this method the crystal would order only below about 10 K, if at all, unless other pairs of spins couple more strongly.", "The magnetic order is undecided, since the lowest states are too close to rank with confidence. One of them has a net moment of 3.5 μB per formula unit, and the values are for another. Spins are opposed in all of the Gd–Gd pairs at 3.72 Å and in all at 3.95 Å. The spins form alternating (011) layers, 1.9 to 2.4 Å apart. The pairs that O bridges at over 140° are Gd–O–Gd at 5.04 Å (154°), all parallel.", "This is the lowest state found from 14 collinear starts. The list's distances and energies, per Gd, are from rougher runs with fewer k-points, on the structure relaxed from parallel spins. With the full k-points, and relaxed only where that promised a gain, this state lies 0.9 meV per Gd below parallel spins. Relaxing this order promised next to no gain, so its structure is the one to which the parallel start relaxed. The list leaves out further states, from −0.5 up.", "At its size, the gap in r²SCAN is typically 20 to 40% too narrow, by our tests, and can be under half the real one."]}}